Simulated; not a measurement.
{"formula": "TlGdS2", "space_group": "R-3m", "property": "dielectric response", "method": {"name": "r²SCAN+rVV10 finite displacements for the vibrations and the Born charges, by forces and Berry phases, and HSE06 perturbation theory for the electronic permittivity, at 0 K, in its magnetic order and averaged over that order's domains", "program": "dft", "known_error": "In our tests of this method on magnetic insulators in which HSE06 gave a value, most of them with a U, the electronic permittivity was typically 5% from the measured one (12 crystals, whose mean errors reached 10%), and the static one typically 7% (15, many measured at room temperature, whose mean errors reached 21%)."}, "notes": ["Perturbation theory here doesn't take r²SCAN with spin, so the electronic permittivity is HSE06's, on the same structure.", "The indices and the reflectance, at normal incidence, hold well below the gap and above the vibrations, and the polarisability is by Clausius and Mossotti's relation. A single permittivity is a mean over directions, and the single index and the reflectance follow from the mean electronic permittivity. The principal indices are listed lowest first, and the birefringence is their spread.", "Tensors have x along a and y in the plane of a and b, and a Born tensor is that of the atom at its site's listed position, with a row for each direction of the field.", "The listed frequencies are harmonic, at Γ and transverse, with each degenerate set given once. Stability away from Γ wasn't calculated.", "The values leave out spin–orbit coupling.", "The remaining notes are on the crystal's structure and ground state.", "The gap in r²SCAN+rVV10 is typically 20 to 30% too narrow, by our tests.", "With spin–orbit coupling a gap in r²SCAN+rVV10 is usually too narrow, so it needn't be nearer the real one than the gap without.", "r²SCAN+rVV10 can choose the wrong magnetic order, or give one to a crystal that really has none."], "caution": "The crystal's structure or ground state is in some doubt; see the notes after the results.", "structure": {"cell": {"a": 4.039, "c": 22.327}, "sites": [["Tl", "3a", 0, 0, 0], ["Gd", "3b", 0, 0, 0.5], ["S", "6c", 0, 0, 0.2339]], "relaxed_in": "r²SCAN+rVV10", "starting_structure": "a calculated one from the Materials Project"}, "values": {"static_permittivity": 21.5, "electronic_permittivity": 6.44, "ionic_permittivity": 15.1, "refractive_index": 2.54, "principal_refractive_indices": [2.507, 2.507, 2.6], "birefringence": 0.093, "reflectance_below_the_gap": 0.189, "electronic_polarisability_Å3_per_formula_unit": 16.2, "static_permittivity_tensor": [[18.8, 0, 0], [0, 18.8, 0], [0, 0, 27.0]], "electronic_permittivity_tensor": [[6.28, 0, 0], [0, 6.28, 0], [0, 0, 6.76]], "born_charges_e": [{"site": "Tl", "mean": 2.14, "tensor": [[1.67, 0, 0], [0, 1.67, 0], [0, 0, 3.1]]}, {"site": "Gd", "mean": 3.77, "tensor": [[4.24, 0, 0], [0, 4.24, 0], [0, 0, 2.83]]}, {"site": "S", "mean": -2.96, "tensor": [[-2.95, 0, 0], [0, -2.95, 0], [0, 0, -2.97]]}], "infrared_active_frequencies_cm-1": [45, 74, 176, 208], "permittivity_that_each_adds": [1.71, 5.04, 6.65, 1.7], "other_optical_frequencies_cm-1": [213, 269], "highest_polar_longitudinal_frequency_cm-1": 286}, "ground_state": {"method": "r²SCAN+rVV10", "program": "dft", "energy_above_hull_meV_per_atom": 0, "magnetic_order": "antiferromagnetic"}, "notes_on_the_results": {"notes": ["Of the 15.1 that the ions add to the mean permittivity, 6.65 comes from the vibration at 176 cm⁻¹ (kinetic energy 75% S and 25% Gd), 5.04 from that at 74 cm⁻¹ (51% Tl, 26% S and 24% Gd) and 1.71 from that at 45 cm⁻¹ (52% Tl and 38% Gd). The polar vibrations' mean frequency, weighted by what each adds and taken over inverse squares, is 86 cm⁻¹.", "The lowest optical vibration's kinetic energy is 52% Tl and 38% Gd, and the highest one's 100% S.", "The structure's symmetry forbids piezoelectricity.", "For comparison, the crystal was relaxed again and calculated wholly in PBEsol, without dispersion forces. Its volume there is 2.8% smaller. Its gap on the k-mesh is then 1.05 eV. That gives a mean electronic permittivity of 7.93 and a static one of 23.6, with the lowest vibration at 45 cm⁻¹. That relaxation, and any run in PBEsol with phonons or Berry phases, count in this record's times, but not in its values.", "The remaining notes are on the crystal's structure and ground state.", "In rougher runs, whose k-points may differ, another magnetic order lies only 0.3 meV per Gd above the one that is given, and has a gap in r²SCAN+rVV10 that is about 0.4 eV wider."]}, "run_times": {"this_property": ["r²SCAN+rVV10 finite-difference Γ-point phonons with their ground state (8 atoms, 80 k-points, spin-polarised): 88 s on 16 vCPUs (AMD EPYC).", "r²SCAN+rVV10 single point with Berry-phase polarisation, 9 runs (8 atoms, 245 k-points, spin-polarised): 10 to 28 s each on 16 vCPUs (AMD EPYC), summing to 3.3 min.", "HSE06 single point (8 atoms, 25 k-points, spin-polarised): 17 s on 16 vCPUs (AMD EPYC).", "HSE06 DFPT permittivity and Born charges with their ground state (8 atoms, 25 k-points, 256-point k-mesh for the field's response in a reduced basis, 320-point k-mesh for the sum of the electric susceptibility, 3×3×3 k-mesh for the exact exchange in that response, spin-polarised): 72 min on 32 vCPUs (Intel Xeon).", "PBEsol single point (8 atoms, 48 k-points, spin-polarised): 7 s on 4 vCPUs (AMD EPYC).", "PBEsol relaxation (8 atoms, 48 k-points, spin-polarised, 6 steps): 13 s on 4 vCPUs (AMD EPYC).", "PBEsol relaxation (8 atoms, 200 k-points, spin-polarised, 4 steps): 14 s on 16 vCPUs (AMD EPYC).", "PBEsol single point with band energies (8 atoms, 200 k-points, bands at 98 k-points, spin-polarised): 15 s on 16 vCPUs (AMD EPYC).", "PBEsol single point with band energies (8 atoms, 200 k-points, bands at 43 k-points, spin-polarised): 20 s on 4 vCPUs (AMD EPYC).", "PBEsol DFPT Γ-point phonons, permittivity and Born charges with their ground state (8 atoms, 135 k-points, further k-points of its own for the field's response, spin-polarised): 63 s on 16 vCPUs (AMD EPYC).", "Together these used 40 vCPU-hours."]}}